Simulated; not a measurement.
{"formula": "ScPdGe", "space_group": "P-6m2", "property": "Bader charges", "method": {"name": "r²SCAN, with Bader's analysis of the density", "program": "our DFT code", "known_error": "In our tests on over 100 crystals, our DFT code's and VASP's mean charges of an element differed by 0.01 e in the median, and by about 0.3 e at most, in perchlorates, where our DFT code's match a calculation with all the electrons."}, "notes": ["A Bader charge is not an oxidation state: in a salt it's usually smaller, and in an alloy it also counts how the atoms share the space.", "Our own script averages the atoms' charges, and gives any maximum of the density on a bond between two like atoms of a non-metal or metalloid to those atoms.", "Electrons between the atoms, as in an electride, count as an atom's unless the density has a maximum there."], "structure": {"cell": {"a": 4.315, "c": 3.213}, "sites": [["Sc", "1a", 0, 0, 0], ["Pd", "1d", "1/3", "2/3", 0.5], ["Ge", "1f", "2/3", "1/3", 0.5]], "relaxed_in": "r²SCAN", "starting_structure": "a calculated one from the Alexandria database"}, "values": {"mean_charges_e": {"Sc": 1.61, "Pd": -1.01, "Ge": -0.6}, "mean_basin_volumes_Å3": {"Sc": 11.0, "Pd": 21.0, "Ge": 19.8}}, "ground_state": {"method": "r²SCAN", "program": "our DFT code", "energy_above_hull_meV_per_atom": 48, "magnetic_order": "none"}, "notes_on_the_results": {"notes": ["The remaining notes are on the crystal's structure and ground state.", "The crystal lies 48 meV per atom above another structure of this formula, one from the Materials Project in space group P-62m."]}, "run_times": {"this_property": ["Our DFT code, r²SCAN single point with Bader charges (3 atoms, 5,376 k-points): 38 s on 4 vCPUs (Intel Xeon)."]}}